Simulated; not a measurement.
{"formula": "Al2O3", "space_group": "Pbcn", "property": "electric field gradients and quadrupole couplings", "method": {"name": "r²SCAN", "program": "dft", "known_error": "In our tests on 74 crystals, 83 quadrupole couplings of various elements lay typically 10% from the measured ones, and within 25% four times in five, though small ones can be far off."}, "notes": ["The gradients are for atoms at rest. Vzz is the tensor's principal value of largest size. A coupling is the size of eQVzz/h, for the isotope's tabulated quadrupole moment Q (Stone, IAEA, INDC(NDS)-0833, 2021). A site's number counts its element's sites in the structure's order.", "The remaining notes are on the crystal's structure and ground state.", "The gap in r²SCAN is typically 20 to 30% too narrow, by our tests."], "structure": {"cell": {"a": 7.018, "b": 4.798, "c": 4.939}, "sites": [["Al", "8d", 0.1093, 0.2479, 0.031], ["O", "4c", 0, 0.9501, 0.25], ["O", "8d", 0.1541, 0.393, 0.3981]], "relaxed_in": "r²SCAN", "starting_structure": "a calculated one from the Materials Project"}, "values": {"sites": {"Al": {"Vzz_1e21_V_per_m2": 1.29, "asymmetry": 0.69, "Vzz_axis": "at 67° to its shortest bond (to O)", "isotope": "27Al", "quadrupole_coupling_size_MHz": 4.58, "highest_NQR_line_MHz": 1.28}, "O1": {"Vzz_1e21_V_per_m2": -2.96, "asymmetry": 0.33, "isotope": "17O", "quadrupole_coupling_size_MHz": 1.83, "highest_NQR_line_MHz": 0.539}, "O2": {"Vzz_1e21_V_per_m2": -3.95, "asymmetry": 0.24, "isotope": "17O", "quadrupole_coupling_size_MHz": 2.44, "highest_NQR_line_MHz": 0.725}}}, "measured": ["Measured on Al2O3 (C2/m): quadrupole coupling 6.4 MHz (for Al, for ²⁷Al at the tetrahedral site, the larger of two, by nuclear magnetic resonance, on a mixture with corundum)."], "ground_state": {"method": "r²SCAN", "program": "dft", "energy_above_hull_meV_per_atom": 101, "magnetic_order": "none"}, "notes_on_the_results": {"notes": ["By Löwdin's projections, Al's p orbital along the axis of Vzz holds 0.39 electrons, and the two across it 0.42 each on average. These counts move charge from anions to cations, so they compare only between sites with like neighbours, and to about 0.03 electron. In our tests an imbalance of under 0.2 electron followed the gradient poorly.", "The remaining notes are on the crystal's structure and ground state.", "The crystal lies 101 meV per atom above another structure of this formula, a measured one (COD 2300448) in space group R-3c."]}, "run_times": {"this_property": ["r²SCAN single point with electric field gradients (20 atoms, 240 k-points): 13 s on 4 vCPUs (Intel Xeon).", "r²SCAN single point (20 atoms, 240 k-points): 14 s on 4 vCPUs (AMD EPYC).", "Together these used 1.8 vCPU-minutes."]}}